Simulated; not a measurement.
{"formula": "Rb3Cr2PuSe6", "space_group": "C2/m", "property": "effective masses", "method": {"name": "r²SCAN+rVV10 without spin–orbit coupling or phonons, as the bare bands' conductivity masses, averaged over each edge's carriers at 300 K", "program": "The DFT code and BoltzTraP2 26.3.1"}, "notes": ["A carrier's mass is the harmonic mean over directions.", "The distance to the next band is the least at one k-point, among the states within 0.1 eV of the edge.", "A density-of-states mass is that of one band with both spins which would hold as many carriers.", "The moments are held in their order, which a real crystal may have lost at 300 K. Another order, even of nearly the same energy, can halve or double a heavy mass.", "In reality an actinide's 5f bands are much changed by spin–orbit coupling and by correlation, which are left out, so the figures for any edge that is made of them are only a rough guide.", "Coordinates of k are in the reciprocal axes of the conventional cell.", "The remaining notes are on the crystal's structure and ground state.", "A partly filled 5f shell has several states in r²SCAN, and a calculation can end in one that is up to 0.1 eV per atom above the lowest, with another gap and another ranking of the magnetic orders.", "r²SCAN puts the filled 5f levels of plutonium too high and the empty ones too low, so the real gap may be much wider than r²SCAN's.", "The ground state's two gaps alone don't show whether spin–orbit coupling has inverted the bands.", "With spin–orbit coupling a gap in r²SCAN+rVV10 is usually too narrow, unless the bands are inverted, so it needn't be nearer the real one than the gap without.", "r²SCAN+rVV10 can choose the wrong magnetic order, or give one to a crystal that really has none."], "caution": "Some of these results are doubtful; see the notes after them.", "values": {"electron_mass_mₑ": 1.8, "electron_masses_by_direction_mₑ": {"at 4° from a": 0.82, "at 4° from the normal to the ab plane": 4.4, "along b": 4.6}, "electron_density_of_states_mass_mₑ": 1.9, "effective_density_of_conduction_states_at_300_K_per_cm3": 6.5e+19, "conduction_bottom_at": "near k = (0.53, 0, −0.55)", "distance_to_the_next_conduction_band_of_its_spin_eV": 0.13, "distance_to_the_conduction_bottom_of_the_other_spin_eV": 0.87, "hole_mass_mₑ": 7.9, "hole_masses_by_direction_mₑ": {"at 17° from [101]": 4.3, "at 7° from [10−1]": 14, "along b": 14}, "hole_density_of_states_mass_mₑ": 2.7, "effective_density_of_valence_states_at_300_K_per_cm3": 1.1e+20, "valence_top_at": "Γ", "distance_to_the_next_valence_band_of_its_spin_eV": 0.05, "distance_to_the_valence_top_of_the_other_spin_eV": 0.94}, "structure": {"cell": {"a": 6.923, "b": 11.808, "c": 8.15, "beta": 105.92}, "sites": [["Rb", "2a", 0, 0, 0], ["Rb", "4g", 0, 0.3434, 0], ["Cr", "4h", 0, 0.1678, 0.5], ["Pu", "2d", 0, 0.5, 0.5], ["Se", "4i", 0.1959, 0, 0.6784], ["Se", "8j", 0.2453, 0.3184, 0.6862]], "relaxed_in": "r²SCAN+rVV10", "starting_structure": "a calculated one from the Alexandria database"}, "ground_state": {"method": "r²SCAN+rVV10", "program": "dft", "energy_above_hull_meV_per_atom": 45, "magnetic_order": "ferromagnetic", "kind_of_order_is_decided_in_this_method": false}, "notes_on_the_results": {"notes": ["The gap of these bands, 0.49 eV, is well under HSE06's, 1.37, so their edges may be other states than the real ones, or have other shapes.", "The real crystal may be a metal, without these band edges.", "The remaining notes are on the crystal's structure and ground state.", "The ground state's moments on plutonium are the spins alone, without the orbital moments that spin–orbit coupling brings. The real moments on plutonium, and their order, may be quite different, or they may vanish.", "The magnetic order is undecided, since the lowest states are too close to rank with confidence.", "The gap depends on the order: in r²SCAN+rVV10 and on the same k-points, another state, with opposed spins and no net moment, has a gap that is 0.13 eV wider."], "on_the_method": {"known_error": "We have no test on magnets or on bands as narrow as its holes', whose masses depend strongly on the functional, and whose real carriers often hop as small polarons."}}, "run_times": {"this_property": ["r²SCAN+rVV10 single point with band energies, 6 runs (12 atoms, 128 k-points, spin-polarised): from 2.2 min (bands at 1 k-point) to 3.3 min (bands at 246 k-points) on 16 vCPUs (Intel Xeon), summing to 16 min.", "BoltzTraP2, band interpolation and Boltzmann transport (12 atoms, 7 bands, 551 irreducible k-points): 6 s on 4 vCPUs (AMD EPYC).", "Together these used 4.3 vCPU-hours."]}}